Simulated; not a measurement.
{"series": "Wet etching of Sn(OH)₃–OSi(OH)₃, with 3 further water molecules", "what_changes": "the etchant", "about": "These values are gathered from the members' own records, and the series may have further members that aren't given here. A pair of members is compared in the methods that have both. The methods disagree on it if two put it in opposite orders, each by more than any stated margin, and it's otherwise too close to tell if one is within that margin. Signs are counted likewise. A percentage is null where the mean size is within the margin. Agreement between methods doesn't show that they're right.", "quantities": [{"quantity": "the free-energy barrier at 25 °C, in kJ/mol, as the largest rise from the separate reactants, their complex or an intermediate", "methods_and_checks": ["Each cluster is a free molecule, whose name gives the bond that breaks after a dash, or as atoms 1 and 2 of its SMILES, and one step's rate isn't a film's etch rate. The functionals' values are def2-TZVPD single points by PySCF 2.15.1, in SMD water unless another continuum is named, on B3LYP-D4's structures, which a learned potential proposed, and with B3LYP-D4's vibrations. Any CCSD(T) is Psi4 1.11's DLPNO, with MP2's correction to the basis limit and ωB97M-V's solvation. The separate reactants are the cluster alone, and the etchant with its waters, each at 1 mol/L but for water, which is pure. Every method's barrier is along the path whose top is the lowest found by ωB97M-V, though it may start from a minimum beside that path, and every method's highest free energy is on that same path, which needn't be the lowest by the other methods. These calculations missed their check against measurements. ωB97M-V's barriers are 13 kJ/mol (17%) off on average for molecules in water, and order 49 of 53 clearly different pairs rightly, but its differences are about as far off as the measured ones are large. Against films' etch rates it's 27 kJ/mol (30%) off for Si, Ge and their compounds, and 44 (54%) too low for metals' oxides. It orders only 24 of 35 clear pairs of films rightly, and wrongly makes nitride faster than silica in dilute HF, and Ge slower than Si in H₂O₂.", "A metal starts with at most four neighbours here, fewer than it has in many solids, and so may react far more easily than its film. Its levels include its uptake of water, which is taken to be fast, so they aren't like for like with a nonmetal's. It can take up only the case's own few waters, which it shares with any second metal, so it may still have too few.", {"for": ["OH⁻", "H₃O⁺ (hydrolysis)"], "about": "Water's own path also runs in such a bath, so a barrier above water's doesn't mean that this etchant slows the step."}, {"for": ["HF with H₃O⁺", "HCl"], "about": "The etchant's parts start together, and the cost of bringing them together from a dilute bath is left out."}], "members": [{"member": "water", "note": "Hydrolysis. Its record lists a doubt.", "ωB97M-V": 45.8, "PBE0-D3(BJ)": 37.6, "r²SCAN-D4": 43.2, "LC-ωPBE-D3(BJ)": 46.0, "ωB97M-V in C-PCM": 51.8}, {"member": "OH⁻", "note": "Hydrolysis. Its record lists a doubt.", "ωB97M-V": 38.4, "PBE0-D3(BJ)": 29.3, "r²SCAN-D4": 33.8, "LC-ωPBE-D3(BJ)": 37.2, "ωB97M-V in C-PCM": 37.4}, {"member": "H₃O⁺ (hydrolysis)", "note": "Hydrolysis.", "ωB97M-V": 45.2, "PBE0-D3(BJ)": 39.6, "r²SCAN-D4": 44.9, "LC-ωPBE-D3(BJ)": 44.6, "ωB97M-V in C-PCM": 57.7}, {"member": "HF", "note": "Binding first.", "ωB97M-V": 48.2, "PBE0-D3(BJ)": 43.6, "r²SCAN-D4": 49.7, "LC-ωPBE-D3(BJ)": 48.5, "ωB97M-V in C-PCM": 51.6}, {"member": "F⁻", "note": "Binding first.", "ωB97M-V": 42.9, "PBE0-D3(BJ)": 39.0, "r²SCAN-D4": 43.5, "LC-ωPBE-D3(BJ)": 43.1, "ωB97M-V in C-PCM": 41.4}, {"member": "HF₂⁻", "note": "Binding first.", "ωB97M-V": 46.0, "PBE0-D3(BJ)": 44.5, "r²SCAN-D4": 51.7, "LC-ωPBE-D3(BJ)": 47.1, "ωB97M-V in C-PCM": 48.3}, {"member": "HF with H₃O⁺", "note": "Binding first. Its zero leaves out the coming together of HF and H₃O⁺ from a dilute bath, whose free energy is +21 kJ/mol by ωB97M-V at 1 mol/L, from three waters round each.", "ωB97M-V": 61.7, "PBE0-D3(BJ)": 69.1, "r²SCAN-D4": 63.3, "LC-ωPBE-D3(BJ)": 69.9, "ωB97M-V in C-PCM": 63.0}, {"member": "H₃PO₄", "note": "Binding first. Its record lists a doubt.", "ωB97M-V": 50.4, "PBE0-D3(BJ)": 48.3, "r²SCAN-D4": 53.9, "LC-ωPBE-D3(BJ)": 53.4, "ωB97M-V in C-PCM": 41.2}, {"member": "HCl", "note": "Binding first. Its zero leaves out the coming together of Cl⁻ and H₃O⁺ from a dilute bath, whose free energy is +22 kJ/mol by ωB97M-V at 1 mol/L, from three waters round each.", "ωB97M-V": 51.5, "PBE0-D3(BJ)": 43.6, "r²SCAN-D4": 45.8, "LC-ωPBE-D3(BJ)": 50.1, "ωB97M-V in C-PCM": 58.1}, {"member": "H₂O₂, keeping its O–O bond", "note": "Binding first.", "ωB97M-V": 52.6, "PBE0-D3(BJ)": 47.5, "r²SCAN-D4": 46.9, "LC-ωPBE-D3(BJ)": 54.4, "ωB97M-V in C-PCM": 50.9}], "agreement": {"margin": 4.0, "all methods": {"on_each_member's_sign": {"agree": 10, "disagree": 0}, "on_each_pair's_order": {"agree": 16, "disagree": 12, "too_close_to_tell": 17}}, "PBE0-D3(BJ) against ωB97M-V": {"on_each_member's_sign": {"agree": 10, "disagree": 0}, "on_each_pair's_order": {"agree": 26, "disagree": 0, "too_close_to_tell": 19}, "mean_difference": -4.06, "mean_absolute_difference_as_percent_of_the_mean_size": 11.5, "mean_absolute_difference_in_changes_between_members_as_percent_of_their_mean_size": 70.7}, "r²SCAN-D4 against ωB97M-V": {"on_each_member's_sign": {"agree": 10, "disagree": 0}, "on_each_pair's_order": {"agree": 21, "disagree": 2, "too_close_to_tell": 22}, "mean_difference": -0.6, "mean_absolute_difference_as_percent_of_the_mean_size": 6.6, "mean_absolute_difference_in_changes_between_members_as_percent_of_their_mean_size": 65.0}, "LC-ωPBE-D3(BJ) against ωB97M-V": {"on_each_member's_sign": {"agree": 10, "disagree": 0}, "on_each_pair's_order": {"agree": 30, "disagree": 0, "too_close_to_tell": 15}, "mean_difference": 1.16, "mean_absolute_difference_as_percent_of_the_mean_size": 3.7, "mean_absolute_difference_in_changes_between_members_as_percent_of_their_mean_size": 40.2}, "ωB97M-V in C-PCM against ωB97M-V": {"on_each_member's_sign": {"agree": 10, "disagree": 0}, "on_each_pair's_order": {"agree": 20, "disagree": 4, "too_close_to_tell": 21}, "mean_difference": 1.87, "mean_absolute_difference_as_percent_of_the_mean_size": 9.4, "mean_absolute_difference_in_changes_between_members_as_percent_of_their_mean_size": 93.8}}}, {"quantity": "the path's highest free energy above the separate reactants at 25 °C, in kJ/mol", "methods_and_checks": ["Each cluster is a free molecule, whose name gives the bond that breaks after a dash, or as atoms 1 and 2 of its SMILES, and one step's rate isn't a film's etch rate. The functionals' values are def2-TZVPD single points by PySCF 2.15.1, in SMD water unless another continuum is named, on B3LYP-D4's structures, which a learned potential proposed, and with B3LYP-D4's vibrations. Any CCSD(T) is Psi4 1.11's DLPNO, with MP2's correction to the basis limit and ωB97M-V's solvation. The separate reactants are the cluster alone, and the etchant with its waters, each at 1 mol/L but for water, which is pure. Every method's barrier is along the path whose top is the lowest found by ωB97M-V, though it may start from a minimum beside that path, and every method's highest free energy is on that same path, which needn't be the lowest by the other methods. These calculations missed their check against measurements. ωB97M-V's barriers are 13 kJ/mol (17%) off on average for molecules in water, and order 49 of 53 clearly different pairs rightly, but its differences are about as far off as the measured ones are large. Against films' etch rates it's 27 kJ/mol (30%) off for Si, Ge and their compounds, and 44 (54%) too low for metals' oxides. It orders only 24 of 35 clear pairs of films rightly, and wrongly makes nitride faster than silica in dilute HF, and Ge slower than Si in H₂O₂.", "A metal starts with at most four neighbours here, fewer than it has in many solids, and so may react far more easily than its film. Its levels include its uptake of water, which is taken to be fast, so they aren't like for like with a nonmetal's. It can take up only the case's own few waters, which it shares with any second metal, so it may still have too few.", {"for": ["OH⁻", "H₃O⁺ (hydrolysis)"], "about": "Water's own path also runs in such a bath, so a barrier above water's doesn't mean that this etchant slows the step."}, {"for": ["HF with H₃O⁺", "HCl"], "about": "The etchant's parts start together, and the cost of bringing them together from a dilute bath is left out."}], "members": [{"member": "water", "ωB97M-V": 1.0, "PBE0-D3(BJ)": 1.2, "r²SCAN-D4": -11.1, "LC-ωPBE-D3(BJ)": 5.6, "ωB97M-V in C-PCM": 0.7}, {"member": "OH⁻", "ωB97M-V": -64.7, "PBE0-D3(BJ)": -59.8, "r²SCAN-D4": -74.6, "LC-ωPBE-D3(BJ)": -55.6, "ωB97M-V in C-PCM": -80.1}, {"member": "H₃O⁺ (hydrolysis)", "ωB97M-V": 2.2, "PBE0-D3(BJ)": 7.3, "r²SCAN-D4": -1.5, "LC-ωPBE-D3(BJ)": 8.2, "ωB97M-V in C-PCM": 5.9}, {"member": "HF", "ωB97M-V": -0.1, "PBE0-D3(BJ)": 5.8, "r²SCAN-D4": -7.0, "LC-ωPBE-D3(BJ)": 4.7, "ωB97M-V in C-PCM": -3.8}, {"member": "F⁻", "ωB97M-V": -12.4, "PBE0-D3(BJ)": -8.5, "r²SCAN-D4": -25.2, "LC-ωPBE-D3(BJ)": -5.1, "ωB97M-V in C-PCM": -28.0}, {"member": "HF₂⁻", "ωB97M-V": -5.1, "PBE0-D3(BJ)": -4.7, "r²SCAN-D4": -24.9, "LC-ωPBE-D3(BJ)": -1.0, "ωB97M-V in C-PCM": -12.7}, {"member": "HF with H₃O⁺", "ωB97M-V": -23.8, "PBE0-D3(BJ)": -2.9, "r²SCAN-D4": -23.0, "LC-ωPBE-D3(BJ)": -10.3, "ωB97M-V in C-PCM": -30.3}, {"member": "H₃PO₄", "ωB97M-V": -10.5, "PBE0-D3(BJ)": -12.5, "r²SCAN-D4": -23.6, "LC-ωPBE-D3(BJ)": -11.2, "ωB97M-V in C-PCM": -19.3}, {"member": "HCl", "ωB97M-V": -33.3, "PBE0-D3(BJ)": -25.7, "r²SCAN-D4": -33.2, "LC-ωPBE-D3(BJ)": -27.6, "ωB97M-V in C-PCM": -39.2}, {"member": "H₂O₂, keeping its O–O bond", "ωB97M-V": 12.6, "PBE0-D3(BJ)": 13.9, "r²SCAN-D4": -6.3, "LC-ωPBE-D3(BJ)": 19.2, "ωB97M-V in C-PCM": 5.8}], "agreement": {"margin": 4.0, "all methods": {"on_each_member's_sign": {"agree": 4, "disagree": 3, "too_close_to_tell": 3}, "on_each_pair's_order": {"agree": 34, "disagree": 5, "too_close_to_tell": 6}}, "PBE0-D3(BJ) against ωB97M-V": {"on_each_member's_sign": {"agree": 6, "disagree": 0, "too_close_to_tell": 4}, "on_each_pair's_order": {"agree": 37, "disagree": 2, "too_close_to_tell": 6}, "mean_difference": 4.82, "mean_absolute_difference_as_percent_of_the_mean_size": 31.5, "mean_absolute_difference_in_changes_between_members_as_percent_of_their_mean_size": 26.8}, "r²SCAN-D4 against ωB97M-V": {"on_each_member's_sign": {"agree": 6, "disagree": 1, "too_close_to_tell": 3}, "on_each_pair's_order": {"agree": 34, "disagree": 1, "too_close_to_tell": 10}, "mean_difference": -9.63, "mean_absolute_difference_as_percent_of_the_mean_size": 59.2, "mean_absolute_difference_in_changes_between_members_as_percent_of_their_mean_size": 34.7}, "LC-ωPBE-D3(BJ) against ωB97M-V": {"on_each_member's_sign": {"agree": 6, "disagree": 0, "too_close_to_tell": 4}, "on_each_pair's_order": {"agree": 40, "disagree": 0, "too_close_to_tell": 5}, "mean_difference": 6.1, "mean_absolute_difference_as_percent_of_the_mean_size": 37.7, "mean_absolute_difference_in_changes_between_members_as_percent_of_their_mean_size": 16.4}, "ωB97M-V in C-PCM against ωB97M-V": {"on_each_member's_sign": {"agree": 7, "disagree": 0, "too_close_to_tell": 3}, "on_each_pair's_order": {"agree": 39, "disagree": 0, "too_close_to_tell": 6}, "mean_difference": -6.69, "mean_absolute_difference_as_percent_of_the_mean_size": 44.8, "mean_absolute_difference_in_changes_between_members_as_percent_of_their_mean_size": 27.9}}}, {"quantity": "the free energy of the whole reaction with the neutral reagent, between separate molecules with no explicit water at 25 °C, in kJ/mol", "methods_and_checks": ["Each cluster is a free molecule, whose name gives the bond that breaks after a dash, or as atoms 1 and 2 of its SMILES, and one step's rate isn't a film's etch rate. The functionals' values are def2-TZVPD single points by PySCF 2.15.1, in SMD water unless another continuum is named, on B3LYP-D4's structures, which a learned potential proposed, and with B3LYP-D4's vibrations. Any CCSD(T) is Psi4 1.11's DLPNO, with MP2's correction to the basis limit and ωB97M-V's solvation. The separate reactants are the cluster alone, and the etchant with its waters, each at 1 mol/L but for water, which is pure.", "Against eight measured equilibria, ωB97M-V's net reactions are 28 kJ/mol (109%) too favourable for the four in which HF replaces a borate's OH, and 6 (47%) off on average for the rest.", {"for": ["HF"], "about": "Against the NBS tables (Wagman et al., J. Phys. Chem. Ref. Data 11, Suppl. 2, 1982), ωB97M-V in SMD hydrates a lone HF 14 kJ/mol (43%) too weakly, and a water 4 kJ/mol (16%) too strongly, which by itself makes the side with HF too high."}], "members": [{"member": "water", "ωB97M-V": -6.4, "PBE0-D3(BJ)": -5.8, "r²SCAN-D4": -7.1, "LC-ωPBE-D3(BJ)": -4.6, "CCSD(T)": -5.3, "ωB97M-V in C-PCM": -5.3}, {"member": "HF", "ωB97M-V": -30.5, "PBE0-D3(BJ)": -28.9, "r²SCAN-D4": -33.4, "LC-ωPBE-D3(BJ)": -30.2, "CCSD(T)": -26.1, "ωB97M-V in C-PCM": -25.8}, {"member": "H₃PO₄", "ωB97M-V": -9.9, "PBE0-D3(BJ)": -11.4, "r²SCAN-D4": -10.5, "LC-ωPBE-D3(BJ)": -10.6, "CCSD(T)": -9.5, "ωB97M-V in C-PCM": -3.7}, {"member": "HCl", "ωB97M-V": -60.1, "PBE0-D3(BJ)": -64.6, "r²SCAN-D4": -61.8, "LC-ωPBE-D3(BJ)": -56.2, "CCSD(T)": -58.1, "ωB97M-V in C-PCM": -55.4}, {"member": "H₂O₂, keeping its O–O bond", "ωB97M-V": 14.5, "PBE0-D3(BJ)": 14.6, "r²SCAN-D4": 9.0, "LC-ωPBE-D3(BJ)": 18.1, "CCSD(T)": 15.1, "ωB97M-V in C-PCM": 15.3}], "agreement": {"margin": 4.0, "all methods": {"on_each_member's_sign": {"agree": 4, "disagree": 0, "too_close_to_tell": 1}, "on_each_pair's_order": {"agree": 9, "disagree": 0, "too_close_to_tell": 1}}, "PBE0-D3(BJ) against ωB97M-V": {"on_each_member's_sign": {"agree": 5, "disagree": 0}, "on_each_pair's_order": {"agree": 9, "disagree": 0, "too_close_to_tell": 1}, "mean_difference": -0.74, "mean_absolute_difference_as_percent_of_the_mean_size": 6.8, "mean_absolute_difference_in_changes_between_members_as_percent_of_their_mean_size": 8.3}, "r²SCAN-D4 against ωB97M-V": {"on_each_member's_sign": {"agree": 5, "disagree": 0}, "on_each_pair's_order": {"agree": 9, "disagree": 0, "too_close_to_tell": 1}, "mean_difference": -2.28, "mean_absolute_difference_as_percent_of_the_mean_size": 9.4, "mean_absolute_difference_in_changes_between_members_as_percent_of_their_mean_size": 6.9}, "LC-ωPBE-D3(BJ) against ωB97M-V": {"on_each_member's_sign": {"agree": 5, "disagree": 0}, "on_each_pair's_order": {"agree": 9, "disagree": 0, "too_close_to_tell": 1}, "mean_difference": 1.78, "mean_absolute_difference_as_percent_of_the_mean_size": 8.5, "mean_absolute_difference_in_changes_between_members_as_percent_of_their_mean_size": 7.2}, "CCSD(T) against ωB97M-V": {"on_each_member's_sign": {"agree": 5, "disagree": 0}, "on_each_pair's_order": {"agree": 9, "disagree": 0, "too_close_to_tell": 1}, "mean_difference": 1.7, "mean_absolute_difference_as_percent_of_the_mean_size": 7.0, "mean_absolute_difference_in_changes_between_members_as_percent_of_their_mean_size": 5.4}, "ωB97M-V in C-PCM against ωB97M-V": {"on_each_member's_sign": {"agree": 4, "disagree": 0, "too_close_to_tell": 1}, "on_each_pair's_order": {"agree": 9, "disagree": 0, "too_close_to_tell": 1}, "mean_difference": 3.5, "mean_absolute_difference_as_percent_of_the_mean_size": 14.4, "mean_absolute_difference_in_changes_between_members_as_percent_of_their_mean_size": 8.3}}}]}